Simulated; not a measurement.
{"formula": "La3V2N6", "space_group": "I4/mmm", "property": "surface energy and work function", "of": {"face": "(1 0 3)", "termination": "La, with 2 N at 0.73 Å beneath it as cut"}, "method": {"name": "r²SCAN on a slab", "program": "dft", "known_error": "In our r²SCAN tests, work functions were 0.2 eV too low on average and up to 0.7 (37 faces of 16 crystals), and five elements' mean surface energies within 21% of measurement; compounds' are untested."}, "notes": ["The surface stress is rough: in our test on one face of a metal, it went from 0.8 to 1.9 N/m with the mesh and the thickness.", "The cut breaks 26.6 La–N (2.62 to 2.77 Å), 17.7 La–V (3.13 to 3.45 Å), 15.5 La–La (3.55 to 4.01 Å) and 4.4 V–N (1.98 Å) bonds per nm², for the two new faces together.", "The slab is bare and stoichiometric. A learned potential (PET-OMat) chose its cut and starting positions, from which r²SCAN relaxed it. A reconstruction may have been missed, and no other thickness was tried."], "values": {"surface_energy_J_per_m2": 1.5, "work_function_eV": 2.46, "tensile_surface_stress_averaged_over_directions_N_per_m": 3.2, "outer_atoms_move_out_from_slab_middle_A": {"La": -0.18}}, "structure": {"cell": {"a": 3.898, "c": 20.021}, "sites": [["La", "2a", 0, 0, 0], ["La", "4e", 0, 0, 0.1774], ["V", "4e", 0, 0, 0.3964], ["N", "4e", 0, 0, 0.3071], ["N", "8g", 0, 0.5, 0.0872]], "relaxed_in": "r²SCAN", "starting_structure": "a measured one from the Crystallography Open Database", "slab": {"atoms": 44, "thickness_A": 13.5, "surface_cell": {"a": 3.9, "b": 11.76, "gamma": 99.5}}}, "ground_state": {"method": "r²SCAN", "program": "dft", "energy_above_hull_meV_per_atom": 0, "magnetic_order": "none"}, "run_times": {"this_property": ["The learned potential PET-OMat, first guess at the structure, which DFT may not use (11 atoms): 11 s on 4 vCPUs (AMD EPYC).", "The learned potential PET-OMat, screening and relaxations of candidate slabs, 3 runs (at most 112 atoms): from 1.8 min (1 face) to 7.4 min (12 faces) on 16 vCPUs (AMD EPYC), summing to 11 min.", "r²SCAN relaxation in a fixed cell, 3 runs (cell with vacuum): from 16 s (22 atoms, 100 k-points, 5 steps) to 1.7 min (44 atoms, 40 k-points, 8 steps) on 16 vCPUs (AMD EPYC), summing to 3.1 min.", "r²SCAN single point, 5 runs: from 17 s (22 atoms, 196 k-points, cell with vacuum) to 73 s (44 atoms, 70 k-points, cell with vacuum) on 16 vCPUs (AMD EPYC), summing to 4.0 min.", "r²SCAN single point (11 atoms, 1,372 k-points): 45 s on 4 vCPUs (Intel Xeon 6975P-C).", "Together these used 5.0 vCPU-hours.", "These runs were for 3 cuts of its faces together."]}}